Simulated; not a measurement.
{"series": "Core levels after adsorption of the compounds SiX4 on bare amorphous InGaZnO₄", "what_changes": "the ligands", "about": "These values are gathered from the members' own records, and the series may have further members that aren't given here. A pair of members is compared in the methods that have both. The methods disagree on it if two put it in opposite orders, each by more than any stated margin, and it's otherwise too close to tell if one is within that margin. Signs are counted likewise. A percentage is null where the mean size is within the margin. Agreement between methods doesn't show that they're right.", "quantities": [{"quantity": "Si 2p3/2 binding energy from the clean face's vacuum level, in eV", "methods_and_checks": ["Plane-wave PAW DFT in VASP 6.6.1, as the difference of total energies with and without a core hole, corrected on a surface for the hole's periodic images. Each functional takes the same structure, which r²SCAN+rVV10 in our DFT code relaxed, mostly from a learned potential's proposal. Each element's binding energies are tied to one measured line, so the functionals' agreement on their size shows little, and it's their changes between members that test them. The runs have a frozen core, and on our test molecules r²SCAN's 2p shifts of Al, Si, P and S were on average 6 to 7% larger than all-electron PySCF's, by up to 0.6 eV, and some metals' were off by as large a share or more. A small shift whose initial- and final-state parts nearly cancel can be off by a larger one. A member with unlike atoms of an element gives the sort that its note names. Unless the quantity names an element, that atom can be of another element from one member to the next, as the one that binds comes first. Outside metals each face has its own zero, its vacuum level, so a change of binding energy between faces includes that of their potentials, and spectra wouldn't show it as it stands. Members can differ in their site and coverage, and their own records have the known errors."], "members": [{"member": "SiF4", "note": "2p3/2 of Si in SiF4, bonded to 4 F, and to 2 O of the surface; its sort is unchecked against measurements", "r²SCAN": 109.32, "HSE06": 109.41, "PBEsol": 108.93}, {"member": "SiCl4", "note": "2p3/2 of Si in SiCl4, bonded to 4 Cl, and to O of the surface; its sort is unchecked against measurements", "r²SCAN": 109.31, "HSE06": 109.47, "PBEsol": 108.99}, {"member": "SiMe4", "note": "2p3/2 of Si in SiMe4 (which has no bond to the surface), bonded to 4 C; its sort is unchecked against measurements", "r²SCAN": 106.19, "HSE06": 106.24, "PBEsol": 106.11}, {"member": "Si(OEt)4", "note": "2p3/2 of Si in Si(OEt)4, bonded to 4 O, and to O of the surface; its sort is unchecked against measurements", "r²SCAN": 108.22, "HSE06": 108.3, "PBEsol": 107.93}], "agreement": {"margin": 0.1, "all methods": {"on_each_member's_sign": {"agree": 4, "disagree": 0}, "on_each_pair's_order": {"agree": 5, "disagree": 0, "too_close_to_tell": 1}}, "HSE06 against r²SCAN": {"on_each_member's_sign": {"agree": 4, "disagree": 0}, "on_each_pair's_order": {"agree": 5, "disagree": 0, "too_close_to_tell": 1}, "mean_difference": 0.095, "mean_absolute_difference_as_percent_of_the_mean_size": 0.1, "mean_absolute_difference_in_changes_between_members_as_percent_of_their_mean_size": 3.2}, "PBEsol against r²SCAN": {"on_each_member's_sign": {"agree": 4, "disagree": 0}, "on_each_pair's_order": {"agree": 5, "disagree": 0, "too_close_to_tell": 1}, "mean_difference": -0.27, "mean_absolute_difference_as_percent_of_the_mean_size": 0.2, "mean_absolute_difference_in_changes_between_members_as_percent_of_their_mean_size": 9.2}}}, {"quantity": "shift of the named atom's line from the free molecule's, in eV", "methods_and_checks": ["Plane-wave PAW DFT in VASP 6.6.1, as the difference of total energies with and without a core hole, corrected on a surface for the hole's periodic images. Each functional takes the same structure, which r²SCAN+rVV10 in our DFT code relaxed, mostly from a learned potential's proposal. Each element's binding energies are tied to one measured line, so the functionals' agreement on their size shows little, and it's their changes between members that test them. The runs have a frozen core, and on our test molecules r²SCAN's 2p shifts of Al, Si, P and S were on average 6 to 7% larger than all-electron PySCF's, by up to 0.6 eV, and some metals' were off by as large a share or more. A small shift whose initial- and final-state parts nearly cancel can be off by a larger one. A member with unlike atoms of an element gives the sort that its note names. Unless the quantity names an element, that atom can be of another element from one member to the next, as the one that binds comes first. Outside metals each face has its own zero, its vacuum level, so a change of binding energy between faces includes that of their potentials, and spectra wouldn't show it as it stands. Members can differ in their site and coverage, and their own records have the known errors."], "members": [{"member": "SiF4", "note": "2p3/2 of Si in SiF4, bonded to 4 F, and to 2 O of the surface; counted from free SiF4's Si bonded to 4 F; its sort is unchecked against measurements", "r²SCAN": -2.55, "HSE06": -2.56, "PBEsol": -2.66}, {"member": "SiCl4", "note": "2p3/2 of Si in SiCl4, bonded to 4 Cl, and to O of the surface; counted from free SiCl4's Si bonded to 4 Cl; its sort is unchecked against measurements", "r²SCAN": -0.89, "HSE06": -0.8, "PBEsol": -1.0}, {"member": "SiMe4", "note": "2p3/2 of Si in SiMe4 (which has no bond to the surface), bonded to 4 C; counted from free SiMe4's Si bonded to 4 C; its sort is unchecked against measurements", "r²SCAN": 0.49, "HSE06": 0.52, "PBEsol": 0.38}, {"member": "Si(OEt)4", "note": "2p3/2 of Si in Si(OEt)4, bonded to 4 O, and to O of the surface; counted from free Si(OEt)4's Si bonded to 4 O; its sort is unchecked against measurements", "r²SCAN": 0.72, "HSE06": 0.76, "PBEsol": 0.57}], "agreement": {"margin": 0.1, "all methods": {"on_each_member's_sign": {"agree": 4, "disagree": 0}, "on_each_pair's_order": {"agree": 6, "disagree": 0}}, "HSE06 against r²SCAN": {"on_each_member's_sign": {"agree": 4, "disagree": 0}, "on_each_pair's_order": {"agree": 6, "disagree": 0}, "mean_difference": 0.0375, "mean_absolute_difference_as_percent_of_the_mean_size": 3.7, "mean_absolute_difference_in_changes_between_members_as_percent_of_their_mean_size": 2.8}, "PBEsol against r²SCAN": {"on_each_member's_sign": {"agree": 4, "disagree": 0}, "on_each_pair's_order": {"agree": 6, "disagree": 0}, "mean_difference": -0.12, "mean_absolute_difference_as_percent_of_the_mean_size": 10.3, "mean_absolute_difference_in_changes_between_members_as_percent_of_their_mean_size": 1.1}}}, {"quantity": "shift from the substrate's own line, of a surface atom that the species has changed, in eV", "methods_and_checks": ["Plane-wave PAW DFT in VASP 6.6.1, as the difference of total energies with and without a core hole, corrected on a surface for the hole's periodic images. Each functional takes the same structure, which r²SCAN+rVV10 in our DFT code relaxed, mostly from a learned potential's proposal. Each element's binding energies are tied to one measured line, so the functionals' agreement on their size shows little, and it's their changes between members that test them. The runs have a frozen core, and on our test molecules r²SCAN's 2p shifts of Al, Si, P and S were on average 6 to 7% larger than all-electron PySCF's, by up to 0.6 eV, and some metals' were off by as large a share or more. A small shift whose initial- and final-state parts nearly cancel can be off by a larger one. A member with unlike atoms of an element gives the sort that its note names. Unless the quantity names an element, that atom can be of another element from one member to the next, as the one that binds comes first. Outside metals each face has its own zero, its vacuum level, so a change of binding energy between faces includes that of their potentials, and spectra wouldn't show it as it stands. Members can differ in their site and coverage, and their own records have the known errors."], "members": [{"member": "SiF4", "note": "2p3/2 of surface Zn bonded to 3 O, and to F of the species; its sort is unchecked against measurements", "r²SCAN": 0.85, "HSE06": 0.89, "PBEsol": 0.79}, {"member": "SiCl4", "note": "1s of surface O bonded to 3 Zn, and to Si of the species; its sort is unchecked against measurements", "r²SCAN": 1.33, "HSE06": 1.33, "PBEsol": 1.32}, {"member": "Si(OEt)4", "note": "2p3/2 of surface Zn bonded to 3 O, and to O of the species; its sort is unchecked against measurements", "r²SCAN": 0.18, "HSE06": 0.18, "PBEsol": 0.18}], "agreement": {"margin": 0.1, "all methods": {"on_each_member's_sign": {"agree": 3, "disagree": 0}, "on_each_pair's_order": {"agree": 3, "disagree": 0}}, "HSE06 against r²SCAN": {"on_each_member's_sign": {"agree": 3, "disagree": 0}, "on_each_pair's_order": {"agree": 3, "disagree": 0}, "mean_difference": 0.0133, "mean_absolute_difference_as_percent_of_the_mean_size": 1.7, "mean_absolute_difference_in_changes_between_members_as_percent_of_their_mean_size": 3.5}, "PBEsol against r²SCAN": {"on_each_member's_sign": {"agree": 3, "disagree": 0}, "on_each_pair's_order": {"agree": 3, "disagree": 0}, "mean_difference": -0.0233, "mean_absolute_difference_as_percent_of_the_mean_size": 3.0, "mean_absolute_difference_in_changes_between_members_as_percent_of_their_mean_size": 5.2}}}, {"quantity": "C 1s binding energy from the clean face's vacuum level, in eV", "methods_and_checks": ["Plane-wave PAW DFT in VASP 6.6.1, as the difference of total energies with and without a core hole, corrected on a surface for the hole's periodic images. Each functional takes the same structure, which r²SCAN+rVV10 in our DFT code relaxed, mostly from a learned potential's proposal. Each element's binding energies are tied to one measured line, so the functionals' agreement on their size shows little, and it's their changes between members that test them. The runs have a frozen core, and on our test molecules r²SCAN's 2p shifts of Al, Si, P and S were on average 6 to 7% larger than all-electron PySCF's, by up to 0.6 eV, and some metals' were off by as large a share or more. A small shift whose initial- and final-state parts nearly cancel can be off by a larger one. A member with unlike atoms of an element gives the sort that its note names. Unless the quantity names an element, that atom can be of another element from one member to the next, as the one that binds comes first. Outside metals each face has its own zero, its vacuum level, so a change of binding energy between faces includes that of their potentials, and spectra wouldn't show it as it stands. Members can differ in their site and coverage, and their own records have the known errors."], "members": [{"member": "SiMe4", "note": "1s of C in SiMe4 (which has no bond to the surface), bonded to 3 H and Si; the mean of 3 at 290.16 and 1 at 290.27 in r²SCAN; its sort is unchecked against measurements", "r²SCAN": 290.19, "HSE06": 290.24, "PBEsol": 290.14}, {"member": "Si(OEt)4", "note": "1s of C in Si(OEt)4, bonded to 2 H, O and C; the mean of 3 at 291.96 and 1 at 292.39 in r²SCAN; its sort is unchecked against measurements", "r²SCAN": 292.07, "HSE06": 292.15, "PBEsol": 291.95}], "agreement": {"margin": 0.1, "all methods": {"on_each_member's_sign": {"agree": 2, "disagree": 0}, "on_each_pair's_order": {"agree": 1, "disagree": 0}}, "HSE06 against r²SCAN": {"on_each_member's_sign": {"agree": 2, "disagree": 0}, "on_each_pair's_order": {"agree": 1, "disagree": 0}, "mean_difference": 0.065, "mean_absolute_difference_as_percent_of_the_mean_size": 0.0, "mean_absolute_difference_in_changes_between_members_as_percent_of_their_mean_size": 1.6}, "PBEsol against r²SCAN": {"on_each_member's_sign": {"agree": 2, "disagree": 0}, "on_each_pair's_order": {"agree": 1, "disagree": 0}, "mean_difference": -0.085, "mean_absolute_difference_as_percent_of_the_mean_size": 0.0, "mean_absolute_difference_in_changes_between_members_as_percent_of_their_mean_size": 3.7}}}]}